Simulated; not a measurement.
{"formula": "Zr3GeO8", "space_group": "I-42m", "property": "spin–orbit splittings at the band edges", "method": {"name": "r²SCAN with spin–orbit coupling", "program": "dft", "known_error": "In our tests on 11 semiconductors with no atom heavier than tellurium, r²SCAN's split-off energies were typically 5% under the measured ones (in Carrier and Wei, arXiv:cond-mat/0403409), while its gaps are usually too narrow, and its spin splittings have had only one test against measurement (Sakano et al., arXiv:1205.3005)."}, "notes": ["The bands, and so the gap, were made self-consistent with spin–orbit coupling, with no atom moved.", "Coordinates of k are in the reciprocal axes of the conventional cell.", "The remaining notes are on the crystal's structure and ground state.", "The gap in r²SCAN is typically 20 to 30% too narrow, by our tests."], "values": {"r²SCAN_gap_without_the_coupling_eV": 4.6, "r²SCAN_gap_with_the_coupling_eV": 4.6, "valence_top_at": "zone-boundary point k = (0, 0, 1)", "conduction_bottom_at": "zone-boundary point k = (0.5, 0.5, 0)", "valence_spin_splitting_meV": 0, "valence_spin_splitting_coefficient_α_eV_Å": "under 0.05", "conduction_spin_splitting_meV": 0, "conduction_spin_splitting_coefficient_α_eV_Å": "under 0.05"}, "structure": {"cell": {"a": 5.015, "c": 10.493}, "sites": [["Zr", "2a", 0, 0, 0], ["Zr", "4d", 0, 0.5, 0.25], ["Ge", "2b", 0, 0, 0.5], ["O", "8i", 0.1961, 0.1961, 0.1598], ["O", "8i", 0.2132, 0.2132, 0.4113]], "relaxed_in": "r²SCAN", "starting_structure": "a measured one from the Crystallography Open Database"}, "ground_state": {"method": "r²SCAN", "program": "dft", "energy_above_hull_meV_per_atom": 2, "magnetic_order": "none"}, "notes_on_the_results": {"notes": ["Without the coupling, neither edge is a threefold level that lies clear of the other bands, so no split-off energy is given.", "Spins at the valence edge: the band's two branches lie within 1 meV of each other. Near the zone-boundary point k = (0, 0, 1) they have no splitting that is linear in k, or one with a coefficient under 0.05 eV Å.", "Spins at the conduction edge: the band's two branches lie within 1 meV of each other. Near the zone-boundary point k = (0.5, 0.5, 0) they have no splitting that is linear in k, or one with a coefficient under 0.05 eV Å."]}, "run_times": {"this_property": ["r²SCAN+SOC single point with band energies (12 atoms, 75 k-points, with a search for the band edges): 67 s on 16 vCPUs (AMD EPYC)."]}}